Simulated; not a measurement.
{"formula": "NaCeO2", "space_group": "I4_1/amd", "property": "magnetic ground state among collinear orders", "method": {"name": "r²SCAN+U (U = 1 eV on Ce)", "program": "dft", "known_error": "On oxides and halides of Ce and uranium we have tested it on only two measured magnets, which are too few to give its error."}, "notes": ["The moments are spins alone, and a site's is that within a sphere whose radius is about 0.4 of its atom's shortest bond.", "The electrons with a U may settle in several states, and this is the lowest that a search found in this cell. The moment on Ce is the spin alone, without the orbital moment, which opposes the spin and is usually larger.", "In our tests on UO₂, CeO₂ and CeF₃, the gap in r²SCAN+U was about 1 to 3 eV too narrow (against the measured gaps in Chen and Kaltsoyannis, J. Phys. Chem. C 126, 11426, 2022; Lukens et al., Chemical Science, 2023; and Itoh et al., Journal of Luminescence, 2009)."], "caution": "Some of these results are doubtful; see the notes after them.", "structure": {"origin_choice": 2, "cell": {"a": 4.776, "c": 11.037}, "sites": [["Na", "4a", 0, 0.75, 0.125], ["Ce", "4b", 0, 0.25, 0.375], ["O", "8e", 0, 0.25, 0.1555]], "relaxed_in": "r²SCAN+U (U = 1 eV on Ce)", "starting_structure": "a calculated one from the Materials Project"}, "values": {"magnetic_order": "antiferromagnetic", "kind_of_order_is_decided_in_this_method": true, "net_moment_μB_per_formula_unit": 0.0, "site_moments_μB": {"Ce": [0.93, -0.93]}, "list_of_orders": [{"order": "the ground state's order (spins opposed in all of the Ce–Ce pairs at 3.65 Å and none at 4.78 Å)", "energy_meV_per_magnetic_atom": -1.3}, {"order": "spins opposed in 3/4 of the Ce–Ce pairs at 3.65 Å and half at 4.78 Å", "energy_meV_per_magnetic_atom": -1.1}, {"order": "spins opposed in half of the Ce–Ce pairs at 3.65 Å and all at 4.78 Å", "energy_meV_per_magnetic_atom": -0.9}, {"order": "spins opposed in half of the Ce–Ce pairs at 3.65 Å and none at 4.78 Å", "energy_meV_per_magnetic_atom": -0.7}, {"order": "parallel spins", "energy_meV_per_magnetic_atom": 0}]}, "ground_state": {"method": "r²SCAN+U", "program": "dft", "energy_above_hull_meV_per_atom": 0}, "notes_on_the_results": {"notes": ["By their coarse meshes of k-points, the list's energies can be several meV off.", "Learned potentials relaxed some other structures of this formula and put them higher, and DFT didn't calculate them, so one may still be lower.", "Spins are opposed in all of the Ce–Ce pairs at 3.65 Å and in none at 4.78 Å. The spins form alternating (001) layers, 2.8 Å apart. The pairs that O bridges at over 140° are Ce–O–Ce at 4.78 Å (164°), all parallel.", "This is the lowest state found from seven collinear starts. The list's distances and energies, per Ce, are from rougher runs with fewer k-points, on the structure relaxed from parallel spins. With the full k-points, and relaxed only where that promised a gain, this state lies 1.3 meV per Ce below parallel spins. Relaxing this order promised next to no gain, so its structure is the one to which the parallel start relaxed. The list leaves out further states, from −0.5 up."]}}